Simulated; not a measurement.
{"formula": "Fr2LiGdBr6", "space_group": "Fm-3m", "property": "relaxed structure and formation energy", "method": {"name": "r²SCAN+rVV10", "program": "dft", "known_error": "On compounds with a large volume per atom in our tests, it missed measured formation enthalpies by 0.06 eV per atom and volumes by 1.7% on average."}, "notes": ["DFT took every step of the relaxation. No distortion of lower symmetry was looked for, except any that an order of spins or orbitals brings, so the crystal may be unstable against one.", "The values with spin–orbit coupling rest on a further run, with no atom moved and the spins started along c. All the others leave it out.", "The hull is built from a list of measured and predicted phases of these elements, in the same method. Most of those were relaxed by a learned potential and then loosely by DFT, which in a few left the potential's cell as it was.", "Our list of phases has no other structure of this formula, so none was compared.", "Nearly all the compounds of Fr from which the hull is built are copies of like elements' compounds, so a missing competing phase is likelier than usual.", "Francium has no stable isotope, so this crystal is radioactive.", "The gap of a halide in r²SCAN+rVV10 is typically 25 to 35% too narrow, by our tests.", "With spin–orbit coupling a gap in r²SCAN+rVV10 is usually too narrow, so it needn't be nearer the real one than the gap without.", "r²SCAN+rVV10 can choose the wrong magnetic order, or give one to a crystal that really has none."], "caution": "Some of these results are doubtful; see the notes after them.", "structure": {"cell": {"a": 11.064}, "sites": [["Fr", "8c", 0.25, 0.25, 0.25], ["Li", "4a", 0, 0, 0], ["Gd", "4b", 0.5, 0.5, 0.5], ["Br", "24e", 0.2465, 0, 0]], "relaxed_in": "r²SCAN+rVV10", "before_relaxation": {"source": "a guess, made by putting other elements into another crystal's structure, with its cell estimated from like compounds, by learned potentials and a fit to DFT's volumes", "space_group": "Fm-3m", "cell": {"a": 11.231}, "sites": [["Fr", "8c", 0.25, 0.25, 0.25], ["Li", "4a", 0, 0, 0], ["Gd", "4b", 0.5, 0.5, 0.5], ["Br", "24e", 0.2472, 0, 0]]}}, "values": {"formation_energy_eV_per_atom": -2.062, "energy_above_hull_meV_per_atom": 0, "band_gap_eV": 3.44, "gap_is_direct": true, "least_direct_gap_eV": 3.44, "density_g_per_cm3": 5.34, "volume_Å3_per_atom": 33.86, "magnetic_order": "ferromagnetic", "kind_of_order_is_decided_in_this_method": false, "net_moment_μB_per_formula_unit": 7.0, "formation_energy_with_spin_orbit_eV_per_atom": -2.059, "band_gap_with_spin_orbit_eV": 3.2, "dimensions_of_bonding": 3, "is_polar": false, "nearest_neighbours_Å": {"Li–Br": 2.73, "Gd–Br": 2.8, "Fr–Br": 3.91}, "neighbours": {"Fr": "12 Br at 3.91 Å [FrBr₁₂ cuboctahedron]", "Li": "6 Br at 2.73 Å [LiBr₆ octahedron]", "Gd": "6 Br at 2.80 Å [GdBr₆ octahedron]", "Br": "1 Li at 2.73 Å, 1 Gd at 2.80 Å and 4 Fr at 3.91 Å"}, "lowest_mixture_of_other_formulas": [{"formula": "Fr3Gd2Br9", "space_group": "R-3c", "share_of_atoms": 0.467, "formation_energy_eV_per_atom": -2.129, "structure_is_by_analogy": true}, {"formula": "Fr3GdBr6", "space_group": "C2/c", "share_of_atoms": 0.333, "formation_energy_eV_per_atom": -2.097, "structure_is_by_analogy": true}, {"formula": "LiBr", "space_group": "Fm-3m", "share_of_atoms": 0.2, "formation_energy_eV_per_atom": -1.736, "structure_is_from": "the Materials Project"}], "energy_above_that_mixture_meV_per_atom": -23}, "notes_on_the_results": {"notes": ["Another state ties with parallel spins, which are shown by convention.", "Through its 6 Br, Li shares corners with 6 Gd. Through its 6 Br, Gd shares corners with 6 Li. That count leaves out Fr.", "The formation energy is relative to bcc Fr (a calculated form, as the solid has never been made), bcc Li, ferromagnetic hcp Gd and solid Br₂.", "The relaxed crystal is itself among the listed phases, one built by analogy with a form of Cs₂LiYBr₆.", "The magnetic order is undecided, since the lowest states are too close to rank with confidence. The spins lie 7.8 Å or more apart and hardly couple, so they would be paramagnetic at all but the lowest temperatures.", "The band gap is direct, at Γ. Both edges of the gap belong to the minority spin."]}, "run_times": {"relaxation_and_ground_state": ["r²SCAN+rVV10 single point, 7 runs (spin-polarised): from 35 s (10 atoms, 3×3×3 k-mesh) to 2.0 min (10 atoms, 128 k-points) on 4 vCPUs, summing to 7.6 min.", "r²SCAN+rVV10 single point (20 atoms, 64 k-points, spin-polarised): 41 s on 16 vCPUs (AMD EPYC).", "r²SCAN+rVV10 relaxation (10 atoms, 3×3×3 k-mesh, spin-polarised, 6 steps): 6.3 min on 4 vCPUs (Intel Xeon).", "r²SCAN+rVV10 single point with band energies (10 atoms, 128 k-points, bands at 20 k-points, spin-polarised): 28 s on 16 vCPUs (AMD EPYC).", "r²SCAN+rVV10 single point with band energies, 2 runs (10 atoms, spin-polarised): 54 s (128 k-points, bands at 2 k-points) and 96 s (16 k-points, bands at 6 k-points) on 4 vCPUs.", "r²SCAN+rVV10+SOC single point with band energies, 2 runs (10 atoms, 16 k-points): 78 s (bands at 6 k-points) and 2.2 min (with a search for the band edges over many further k-points) on 16 vCPUs (AMD EPYC).", "Together these used 2.3 vCPU-hours."]}}